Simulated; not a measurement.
{"formula": "Sc4W2Zn3C3", "space_group": "C2/c", "property": "plasma frequency and Fermi velocity", "method": {"name": "r²SCAN", "program": "The DFT code and BoltzTraP2 26.3.1", "known_error": "In our tests on 28 metals, its plasma frequencies missed the measured ones by 13% in the median and were mostly too high, most of all in the magnets Fe and FeSn, at 1.7 and 2.6 times the measured."}, "notes": ["BoltzTraP2 interpolated the bands from 1214 irreducible k-points. The sums over the Fermi surface are at 300 K, without spin–orbit coupling. The plasma frequency is Drude's, unscreened. All electrons are taken to have one mean free path λ, which isn't calculated. Correlations that make electrons heavier are left out."], "values": {"plasma_frequency_eV": 2.06, "rms_fermi_velocity_1e5_m_per_s": 2.36, "resistivity_times_mean_free_path_1e-16_ohm_m2": 29.7, "lowest_plasma_frequency_eV": 1.93, "highest_plasma_frequency_eV": 2.25, "resistivity_times_mean_free_path_along_best_axis_1e-16_ohm_m2": 24.4, "resistivity_times_mean_free_path_along_worst_axis_1e-16_ohm_m2": 33.7}, "structure": {"cell": {"a": 9.651, "b": 5.6, "c": 13.977, "beta": 104.42}, "sites": [["Sc", "8f", 0.1176, 0.0694, 0.0979], ["Sc", "8f", 0.2081, 0.0924, 0.402], ["W", "8f", 0.064, 0.4107, 0.9284], ["Zn", "4e", 0, 0.8419, 0.25], ["Zn", "8f", 0.1293, 0.4547, 0.2481], ["C", "4c", 0.25, 0.25, 0], ["C", "8f", 0.0788, 0.263, 0.4999]], "relaxed_in": "r²SCAN", "starting_structure": "a calculated one from the Open Quantum Materials Database"}, "ground_state": {"method": "r²SCAN", "program": "dft", "energy_above_hull_meV_per_atom": 44, "magnetic_order": "none"}, "notes_on_the_results": {"notes": ["The plasma frequency is 2.25 eV at 10° from the normal to the bc plane, 1.98 along b and 1.93 at 10° from c, with a root mean square of 2.06. On their own k-mesh, these sums have 0.44 states per eV and atom at the Fermi level.", "The resistivity times λ is 24.4 × 10⁻¹⁶ Ω m² at 7° from the normal to the bc plane, 32.9 along b and 33.7 at 7° from c, with a harmonic mean of 29.7."]}, "run_times": {"this_property": ["r²SCAN single point with band energies, 7 runs (24 atoms, 144 k-points): from 23 s (bands at 70 k-points) to 3.2 min (bands at 1,214 k-points) on 16 vCPUs, summing to 8.6 min.", "BoltzTraP2, band interpolation and Boltzmann transport, 4 runs (24 atoms, 8 bands): from 3 s (468 irreducible k-points) to 12 s (1,214 irreducible k-points) on 4 vCPUs, summing to 23 s.", "Together these used 2.3 vCPU-hours."]}}